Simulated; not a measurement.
{"formula": "Eu5Sn3S12", "space_group": "Pmc2_1", "property": "electric field gradients and quadrupole couplings", "method": {"name": "r²SCAN", "program": "dft", "known_error": "In our tests on 74 crystals, none a known magnet or with a U, 83 quadrupole couplings lay typically 10% from the measured ones, but small ones can be far off, and in four salts with nearly degenerate d orbitals Fe's Mössbauer splittings were mostly 1.6 to 3 times too large."}, "notes": ["The gradients are for atoms at rest. Vzz is the tensor's principal value of largest size. A coupling is the size of eQVzz/h, for the isotope's tabulated quadrupole moment Q (Stone, IAEA, INDC(NDS)-0833, 2021). A site's number counts its element's sites in the structure's order.", "Spin–orbit coupling is left out, which can move the gradients at and beside Eu and Sn. In our tests it moved some heavy elements' by next to nothing, and Bi's in Bi₂Se₃ by over half.", "We haven't compared a gradient at Eu with measurement, so the known error doesn't cover it.", "The gradients are those of the magnetic state, whose order, uneven filling of the orbitals or slight distortion can give a site a gradient or an asymmetry that the structure's symmetry forbids. Where it makes a site's atoms differ, the largest is given. An NQR line leaves out the hyperfine field of that order, which would split it.", "The remaining notes are on the crystal's structure and ground state.", "r²SCAN can make the volume of a compound of divalent Eu 5% too small.", "r²SCAN can choose the wrong magnetic order in a metal."], "caution": "Some of these results are doubtful; see the notes after them.", "values": {"sites": {"Eu1": {"Vzz_1e21_V_per_m2": -6.37, "asymmetry": 0.62, "isotope": "151Eu", "quadrupole_coupling_size_MHz": 139, "highest_NQR_line_MHz": 39.2}, "Eu2": {"Vzz_1e21_V_per_m2": null}, "Eu3": {"Vzz_1e21_V_per_m2": -4.35, "asymmetry": 0.54, "isotope": "151Eu", "quadrupole_coupling_size_MHz": 94.9, "highest_NQR_line_MHz": 27.1}, "Eu4": {"Vzz_1e21_V_per_m2": -6.68, "asymmetry": 0.74, "isotope": "151Eu", "quadrupole_coupling_size_MHz": 146, "highest_NQR_line_MHz": 40.2}, "Eu5": {"Vzz_1e21_V_per_m2": -6.45, "asymmetry": 0.45, "isotope": "151Eu", "quadrupole_coupling_size_MHz": 141, "highest_NQR_line_MHz": 40.7}, "Sn1": {"Vzz_1e21_V_per_m2": -5.29, "asymmetry": 0.9}, "Sn2": {"Vzz_1e21_V_per_m2": 4.49, "asymmetry": 0.95}, "Sn3": {"Vzz_1e21_V_per_m2": 8.83, "asymmetry": 0.07}, "S1": {"Vzz_1e21_V_per_m2": 9.04, "asymmetry": 0.69, "Vzz_axis": "along a", "isotope": "33S", "quadrupole_coupling_size_MHz": 15.2, "highest_NQR_line_MHz": 8.17}, "S2": {"Vzz_1e21_V_per_m2": 8.63, "asymmetry": 0.74, "Vzz_axis": "along a", "isotope": "33S", "quadrupole_coupling_size_MHz": 14.5, "highest_NQR_line_MHz": 7.87}, "S3": {"Vzz_1e21_V_per_m2": 8.34, "asymmetry": 0.89, "Vzz_axis": "along a", "isotope": "33S", "quadrupole_coupling_size_MHz": 14.0, "highest_NQR_line_MHz": 7.86}, "S4": {"Vzz_1e21_V_per_m2": 9.39, "asymmetry": 0.78, "Vzz_axis": "along a", "isotope": "33S", "quadrupole_coupling_size_MHz": 15.8, "highest_NQR_line_MHz": 8.65}, "S5": {"Vzz_1e21_V_per_m2": -13.4, "asymmetry": 0.38, "Vzz_axis": "at 89° to its shortest bond (to Sn)", "isotope": "33S", "quadrupole_coupling_size_MHz": 22.4, "highest_NQR_line_MHz": 11.5}, "S6": {"Vzz_1e21_V_per_m2": 8.06, "asymmetry": 0.36, "Vzz_axis": "towards a neighbouring Sn", "isotope": "33S", "quadrupole_coupling_size_MHz": 13.5, "highest_NQR_line_MHz": 6.91}, "S7": {"Vzz_1e21_V_per_m2": 7.42, "asymmetry": 0.41, "Vzz_axis": "along b (towards a neighbouring Sn)", "isotope": "33S", "quadrupole_coupling_size_MHz": 12.4, "highest_NQR_line_MHz": 6.39}, "S8": {"Vzz_1e21_V_per_m2": 7.37, "asymmetry": 0.41, "Vzz_axis": "towards a neighbouring Sn", "isotope": "33S", "quadrupole_coupling_size_MHz": 12.4, "highest_NQR_line_MHz": 6.36}, "S9": {"Vzz_1e21_V_per_m2": 10.8, "asymmetry": 0.18, "Vzz_axis": "towards a neighbouring Sn", "isotope": "33S", "quadrupole_coupling_size_MHz": 18.1, "highest_NQR_line_MHz": 9.08}, "S10": {"Vzz_1e21_V_per_m2": 8.12, "asymmetry": 0.01, "Vzz_axis": "towards a neighbouring Sn", "isotope": "33S", "quadrupole_coupling_size_MHz": 13.6, "highest_NQR_line_MHz": 6.82}, "S11": {"Vzz_1e21_V_per_m2": 7.46, "asymmetry": 0.29, "Vzz_axis": "towards a neighbouring Sn", "isotope": "33S", "quadrupole_coupling_size_MHz": 12.5, "highest_NQR_line_MHz": 6.35}, "S12": {"Vzz_1e21_V_per_m2": 7.13, "asymmetry": 0.13, "Vzz_axis": "towards a neighbouring Sn", "isotope": "33S", "quadrupole_coupling_size_MHz": 12.0, "highest_NQR_line_MHz": 6.0}}}, "structure": {"cell": {"a": 3.938, "b": 20.267, "c": 11.568}, "sites": [["Eu", "2a", 0, 0.0889, 0], ["Eu", "2a", 0, 0.1028, 0.3669], ["Eu", "2a", 0, 0.2603, 0.7817], ["Eu", "2a", 0, 0.3819, 0.4089], ["Eu", "2a", 0, 0.4123, 0.038], ["Sn", "2b", 0.5, 0.09, 0.6754], ["Sn", "2b", 0.5, 0.2488, 0.1885], ["Sn", "2b", 0.5, 0.4241, 0.6951], ["S", "2a", 0, 0.0226, 0.7604], ["S", "2a", 0, 0.1617, 0.5955], ["S", "2a", 0, 0.2442, 0.3379], ["S", "2a", 0, 0.2553, 0.0423], ["S", "2a", 0, 0.4902, 0.7551], ["S", "2b", 0.5, 0.0236, 0.4899], ["S", "2b", 0.5, 0.1234, 0.1837], ["S", "2b", 0.5, 0.1606, 0.8553], ["S", "2b", 0.5, 0.3195, 0.5905], ["S", "2b", 0.5, 0.3548, 0.8761], ["S", "2b", 0.5, 0.3729, 0.2166], ["S", "2b", 0.5, 0.4794, 0.4993]], "relaxed_in": "r²SCAN", "starting_structure": "a measured one from the Crystallography Open Database"}, "ground_state": {"method": "r²SCAN", "program": "dft", "energy_above_hull_meV_per_atom": 0, "magnetic_order": "ferromagnetic", "kind_of_order_is_decided_in_this_method": false}, "notes_on_the_results": {"notes": ["In 10²¹ V/m², Vzz comes out as +10.4 (asymmetry 0.18) at Eu2. That isn't given as a value, since the f shell isn't half full, and this calculation can't be relied on for which of its orbitals are filled.", "By Löwdin's projections, S4's p orbital along the axis of Vzz holds 1.40 electrons, and the two across it 1.63 each on average; S5's p orbital along the axis of Vzz holds 1.76 electrons, and the two across it 1.43 each on average; S9's p orbital along the axis of Vzz holds 1.35 electrons, and the two across it 1.65 each on average. These counts move charge from anions to cations, so they compare only between sites with like neighbours, and to about 0.03 electron. In our tests such counts followed large changes of a gradient, but not always those of about 10%.", "At Eu1, Eu3, Eu4, Eu5, Sn1, Sn2 and Sn3, a coarser mesh of k-points may change the gradient by up to a quarter, or by 0.04 × 10²¹ V/m² where it is small.", "Where the asymmetry is near 1, Vzz's sign and axis say little.", "The remaining notes are on the crystal's structure and ground state.", "The magnetic order is undecided, since the lowest states are too close to rank with confidence.", "r²SCAN puts europium's filled 4f states too high, which often closes a gap, and then makes its magnetic order unreliable. In that functional the crystal's electrons nearly fill whole bands, so the real one may well be a semiconductor.", "Spin–orbit coupling takes the ground state's density of states at the Fermi level from 1.05 to 1.27 per eV per atom. So large a change may come from a sharp peak, and is then unreliable."]}, "run_times": {"this_property": ["r²SCAN single point with electric field gradients, with its SCF unconverged, 3 runs (40 atoms, spin-polarised): from 25 min (54 k-points) to 38 min (120 k-points) on 16 vCPUs, summing to 89 min.", "r²SCAN single point with electric field gradients, 2 runs (40 atoms, spin-polarised): 46 min (54 k-points) and 82 min (120 k-points) on 32 vCPUs (Intel Xeon).", "r²SCAN single point, with its SCF unconverged (40 atoms, 108 k-points, spin-polarised): 21 min on 16 vCPUs (AMD EPYC).", "r²SCAN single point (40 atoms, 108 k-points, spin-polarised): 1.8 h on 32 vCPUs (Intel Xeon).", "Together these used 154 vCPU-hours."]}}